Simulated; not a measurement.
{"formula": "NaMnTeO6", "space_group": "P-31c", "property": "magnetocrystalline anisotropy and orbital moments", "method": {"name": "r²SCAN with spin–orbit coupling, in the projected form, by second variation", "program": "dft", "known_error": "Our tests hardly cover such a crystal, and so don't give its error. r²SCAN has no unique form for spins that can tilt. On 60 random magnets with small cells, in the DFT code but with older PAW data and coarser k-meshes, the spin–orbit part in its multicollinear form, which we trust less, differed from the projected form's by a median of 21%, and had the other sign for 6. In the projected form, second variation came within 10% of self-consistent runs for 56 of the 58 of those that had both."}, "notes": ["These values belong to the calculated collinear order, which may well not be the real one, and another order would have others.", "The anisotropy is for 0 K, and includes the dipolar energy. We haven't tested the orbital moments against measurements.", "The remaining notes are on the crystal's structure and ground state.", "r²SCAN can choose the wrong magnetic order, or give one to a crystal that really has none."], "caution": "Some of these results are doubtful; see the notes after them.", "structure": {"cell": {"a": 5.025, "c": 10.287}, "sites": [["Na", "2b", 0, 0, 0], ["Mn", "2c", "1/3", "2/3", 0.25], ["Te", "2d", "2/3", "1/3", 0.25], ["O", "12i", 0.0102, 0.3845, 0.1468]], "relaxed_in": "r²SCAN", "starting_structure": "a calculated one from the Alexandria database"}, "values": {"anisotropy_constant_MJ_per_m3": 0.03, "anisotropy_energy_meV_per_magnetic_atom": 0.021, "easy_axis": "[0 0.61 1]", "hard_axis": "[0 1 −0.15]", "direction_is_clear_of_the_known_error": false, "spin_magnetisation_T": 0.21, "orbital_moments_μB": {"spins along [0 0.61 1]": {"Mn": -0.019}, "spins along [210]": {"Mn": -0.019}}}, "ground_state": {"method": "r²SCAN", "program": "dft", "energy_above_hull_meV_per_atom": 102, "magnetic_order": "ferromagnetic", "kind_of_order_is_decided_in_this_method": false}, "notes_on_the_results": {"notes": ["These values may be far off, even in sign, since it is an insulator whose Mn has 2 of one spin's d orbitals, and none of the other's, over 80% full.", "Spin–orbit coupling is added to the collinear state by second variation. In r²SCAN the spin moments within atomic spheres are Mn 1.98; O 0.01, −0.04 and −0.12 μB.", "The easiest direction comes out as [0 0.61 1]. Spins along [210] cost 0.0210 meV per magnetic atom more, and along [0 1 −0.15], the hardest, 0.1997. The barrier between the first two is K = 0.0299 MJ/m³, to within about 0.0005 from the k-points and their smearing. K is less than semilocal functionals usually miss by in an insulator, so which direction is easier isn't settled. The order has less symmetry than the crystal, and these directions are for one of its domains.", "In meV per magnetic atom, the energy along [210] less that along [0 0.61 1] is made of +0.0238 from spin–orbit coupling in second variation and −0.0027 from the dipolar fields between the atoms (without a sample's shape). Half the change in each element's spin–orbit energy is Na −0.0001, Mn +0.0406, Te +0.0003, O −0.0170. That splits what two elements cause together equally between them, and would add up to the first part if second order were exact.", "Orbital moments are means over a site's atoms, projected on orthogonalised (Löwdin) atomic orbitals, in second variation, and positive where parallel to the atom's spin.", "The anisotropy field 2|K|/M would be 0.363 T and the hardness 0.94, but no field, magnetic hardness or energy product is given as a value, since K's sign isn't settled.", "The dipolar part is summed over the spin density of the run without spin–orbit coupling. It leaves out each atom's field on itself, taking an atom to be all the points that lie nearest to it. With touching spheres as the atoms, it would be −0.0026 meV per magnetic atom, in place of −0.0027.", "In its projected form, r²SCAN sees the spin density only along the direction that is being tested, so a tilt of the spins away from that direction has no exchange field.", "The finest k-mesh has 1,440 points, with a smearing of 0.1 eV. The directions are compared by their free energies at that smearing. The PAW data and the cutoff, of 594 eV, are the defaults of the DFT code.", "The remaining notes are on the crystal's structure and ground state.", "The magnetic order is undecided, since the lowest states are too close to rank with confidence.", "A distortion to a lower symmetry strains the crystal by up to 1.8% and shifts atoms by up to 0.05 Å, which is averaged out in the structure that is given.", "Without a U, the gap in r²SCAN of a compound with moments on an open d shell can be several times too narrow."]}, "run_times": {"this_property": ["r²SCAN single point (18 atoms, 180 k-points, spin-polarised): 32 s on 8 vCPUs (Intel Xeon).", "NumPy and SciPy, dipolar sum over the spin density: 9 s on 8 vCPUs (Intel Xeon).", "r²SCAN single point with force-theorem magnetic anisotropy, continued from the converged state (18 atoms, 180 k-points, 1,440-point k-mesh for the non-self-consistent bands, spin-polarised): 4.4 min on 8 vCPUs (Intel Xeon).", "Together these used 41 vCPU-minutes."]}}